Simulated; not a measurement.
{"formula": "Y3Pt12Sn", "space_group": "P4/mmm", "property": "Bader charges", "method": {"name": "r²SCAN, with Bader's analysis of the density", "program": "our DFT code", "known_error": "In our tests on over 100 crystals, our DFT code's and VASP's mean charges of an element differed by 0.01 e in the median, and by about 0.3 e at most, in perchlorates, where our DFT code's match a calculation with all the electrons."}, "notes": ["Sites are numbered by element in the order of the structure's list, and are given only where an element's atoms differ by 0.05 e or more.", "A Bader charge is not an oxidation state: in a salt it's usually smaller, and in an alloy it also counts how the atoms share the space.", "Our own script averages the atoms' charges, and gives any maximum of the density on a bond between two like atoms of a non-metal or metalloid to those atoms.", "Electrons between the atoms, as in an electride, count as an atom's unless the density has a maximum there.", "The values leave out spin–orbit coupling."], "structure": {"cell": {"a": 4.086, "c": 16.265}, "sites": [["Y", "1a", 0, 0, 0], ["Y", "2g", 0, 0, 0.2514], ["Pt", "1c", 0.5, 0.5, 0], ["Pt", "1d", 0.5, 0.5, 0.5], ["Pt", "2h", 0.5, 0.5, 0.2541], ["Pt", "4i", 0, 0.5, 0.1264], ["Pt", "4i", 0, 0.5, 0.3798], ["Sn", "1b", 0, 0, 0.5]], "relaxed_in": "r²SCAN", "starting_structure": "a calculated one from the Alexandria database"}, "values": {"mean_charges_e": {"Y": 1.8, "Pt": -0.55, "Sn": 1.24}, "charges_of_unlike_sites_e": {"Pt1": -0.61, "Pt2": -0.4, "Pt3": -0.59, "Pt4": -0.61, "Pt5": -0.51}, "mean_basin_volumes_Å3": {"Y": 12.1, "Pt": 18.5, "Sn": 13.6}}, "ground_state": {"method": "r²SCAN", "program": "our DFT code", "energy_above_hull_meV_per_atom": 1, "magnetic_order": "none"}, "run_times": {"this_property": ["Our DFT code, r²SCAN single point with Bader charges (16 atoms, 768 k-points): 25 s on 16 vCPUs (AMD EPYC)."]}}